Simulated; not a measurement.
{"formula": "Au3InSn", "space_group": "P2_1/m", "property": "orbital make-up of the electronic states", "method": {"name": "r²SCAN, with Löwdin's projections of the states", "program": "our DFT code", "known_error": "In our tests on 61 crystals, our DFT code and VASP agreed within 0.05 eV on a centre and 1 point on a share nine times in ten, but another choice of orbitals often changes a share by 10 to 60% of itself, and typically moves a centre by 0.1 eV, or by 0.3 for an early metal's d and 0.7 for a metal's p."}, "notes": ["Our DFT code projects the states on free atoms' orbitals, made orthogonal by Löwdin's method, and our own script averages over energy, so counts and shares are approximate.", "A shell's centre is the mean energy of the middle 80% of its filled states, over all its element's atoms, and its marks are the means around their 10% and 90% points. Its count includes its share of the bonds, so a formally empty shell has one too.", "Energies are from the Fermi level, and states are counted down to −12 eV, or −17 for In 5s, In 5p, Sn 5s and Sn 5p. A shell may have gaps between its marks, so its centre is a mean and needn't be a level. Weight in a distant band can pull a mark far out, and the centre too.", "Densities of states are of both spins, and are converged to about 5%, except beside narrow peaks and in dips. Those at the Fermi level are averaged over about 0.1 eV, so beside a steep edge they take in its tail.", "The rest of the states lies in shells that aren't named, such as most elements' outer s, or in no orbital, as between the atoms. Most metals' empty p shells aren't projected on, so their neighbours' counts and shares take in part of that weight.", "These states are calculated without spin–orbit coupling, which would split Au 5d, In 5p and Sn 5p."], "values": {"filled_shells": {"Au 5d": {"electrons_per_atom": 9.7, "centre_eV": -4.66, "lower_mark_eV": -6.1, "upper_mark_eV": -3.1}, "In 5s": {"electrons_per_atom": 1.4, "centre_eV": -5.36, "lower_mark_eV": -8.4, "upper_mark_eV": -0.9}, "In 5p": {"electrons_per_atom": 2.1, "centre_eV": -3.77, "lower_mark_eV": -8.0, "upper_mark_eV": -0.6}, "Sn 5s": {"electrons_per_atom": 1.7, "centre_eV": -6.9, "lower_mark_eV": -9.7, "upper_mark_eV": -1.4}, "Sn 5p": {"electrons_per_atom": 2.5, "centre_eV": -3.8, "lower_mark_eV": -7.1, "upper_mark_eV": -0.6}}, "states_at_the_fermi_level_per_eV_per_atom": 0.35, "mean_states_per_eV_per_atom_in_ranges_from_the_fermi_level": {"−1.5 to 0 eV": 0.35, "−0.3 to 0 eV": 0.33, "0 to 0.3 eV": 0.35, "0 to 1.5 eV": 0.32}, "shares_at_the_fermi_level_percent": {"Sn 5p": 28, "In 5p": 23, "Au 5d": 14, "In 5s": 8, "Sn 5s": 5, "the rest": 23}, "states_at_the_fermi_level_per_eV_per_atom_of_its_element": {"Au 5d": 0.084, "In 5s": 0.14, "In 5p": 0.4, "Sn 5s": 0.082, "Sn 5p": 0.49}}, "structure": {"cell": {"a": 5.488, "b": 7.106, "c": 5.687, "beta": 105.86}, "sites": [["Au", "2e", 0.0222, 0.25, 0.2917], ["Au", "4f", 0.3066, 0.5508, 0.122], ["In", "2e", 0.5706, 0.25, 0.4144], ["Sn", "2e", 0.1648, 0.25, 0.7909]], "relaxed_in": "r²SCAN", "starting_structure": "a calculated one from the Alexandria database"}, "ground_state": {"method": "r²SCAN", "program": "our DFT code", "energy_above_hull_meV_per_atom": 65, "magnetic_order": "none"}, "notes_on_the_results": {"notes": ["Within 1.5 eV of the Fermi level the density of states, per eV and atom and averaged over about 0.1 eV, is highest (0.40) at −0.95 eV. Within 1.5 eV of the Fermi level it is lowest (0.29) at +1.25 eV.", "The remaining notes are on the crystal's structure and ground state.", "Another structure of this formula, one from Alexandria in space group Pmmn, lies 37 meV per atom below the crystal."]}, "run_times": {"this_property": ["Our DFT code, r²SCAN single point with density of states (10 atoms, 245 k-points, 1,560-point k-mesh for the density of states): 68 s on 16 vCPUs (Intel Xeon)."]}}